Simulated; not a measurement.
{"formula": "K2SmPuTe4", "space_group": "P2/m", "property": "relaxed structure and formation energy", "method": {"name": "r²SCAN+rVV10", "program": "our DFT code", "known_error": "On compounds of Pa to Cm in our tests, with or without rVV10, it missed over 50 measured formation enthalpies by 0.07 to 0.08 eV per atom and 147 volumes by 2.2% on average."}, "notes": ["A learned potential took the relaxation's first steps, and DFT finished it. No distortion of lower symmetry was looked for, except any that an order of spins or orbitals brings, so the crystal may be unstable against one.", "The values with spin–orbit coupling rest on a further run, with no atom moved and the spins started along c. All the others leave it out.", "The hull is built from a list of measured and predicted phases of these elements, in the same method. Most of those were relaxed by a learned potential and then loosely by DFT, which in a few left the potential's cell as it was.", "The density takes Pu's mass number as 244.", "A label such as K1 counts that element's sites, in the structure's order.", "The formation energy is relative to bcc K, rhombohedral Sm, distorted δ-Pu (not its usual form, antiferromagnetic in r²SCAN+rVV10, unlike the real metal) and trigonal Te.", "Our list of phases has no other structure of this formula, so none was compared.", "Sm is calculated as trivalent, with its 4f electrons held in the core, so their moment and levels are left out. Its PAW file is pslibrary's, regenerated with an added f projector that was set by agreement with VASP.", "Holding 4f in the core leaves false steps in formation energy from one lanthanide to the next. The energy above the hull mostly cancels these steps. A frozen 4f shell overstates the lanthanides' contraction. In our r²SCAN tests against measured cells, insulators' volumes were typically 2% too large with Pr or Nd and 1 to 2% too small with Dy to Tm, against 0.5% too large with Y, La or Lu. Sm's empty 4f level may really lie below the conduction band, and narrow the gap.", "A partly filled 5f shell has several states in r²SCAN, and a calculation can end in one that is up to 0.1 eV per atom above the lowest, with another gap and another ranking of the magnetic orders.", "The moments on plutonium are the spins alone, without the orbital moment, which opposes the spin and is usually as large or larger. The real moments on plutonium, and their order, may be quite different, or they may vanish. With five 5f electrons plutonium's real moment is about 1 μB at most, and with six it is zero, so a larger spin here doesn't mean a larger real moment.", "Plutonium has no stable isotope, so this crystal is radioactive.", "Its gap is called direct or indirect in the zone of the magnetic cell, which is twice as large as the crystal's primitive cell and folds its bands.", "The formation energy isn't corrected for spin–orbit coupling.", "With moments on an open 5f shell, the gap in r²SCAN+rVV10 was typically one to two thirds of HSE06's in our tests, both without spin–orbit coupling, which may narrow them.", "Its values with spin–orbit coupling are our DFT code's without it, plus the changes that VASP finds in r²SCAN, since our DFT code can't add it with our PAW files that hold 4f electrons in the core.", "r²SCAN+rVV10 can choose the wrong magnetic order, or give one to a crystal that really has none."], "structure": {"cell": {"a": 7.92, "b": 4.547, "c": 8.484, "beta": 108.04}, "sites": [["K", "1a", 0, 0, 0], ["K", "1e", 0.5, 0.5, 0], ["Sm", "1f", 0, 0.5, 0.5], ["Pu", "1g", 0.5, 0, 0.5], ["Te", "2m", 0.237, 0, 0.7154], ["Te", "2n", 0.2604, 0.5, 0.2852]], "relaxed_in": "r²SCAN+rVV10", "before_relaxation": {"source": "a calculated one from the Alexandria database", "space_group": "P2/m", "cell": {"a": 7.934, "b": 4.579, "c": 8.63, "beta": 107.91}, "sites": [["K", "1a", 0, 0, 0], ["K", "1e", 0.5, 0.5, 0], ["Sm", "1f", 0, 0.5, 0.5], ["Pu", "1g", 0.5, 0, 0.5], ["Te", "2m", 0.2374, 0, 0.7122], ["Te", "2n", 0.2647, 0.5, 0.2906]]}}, "values": {"formation_energy_eV_per_atom": -1.567, "energy_above_hull_meV_per_atom": 0, "band_gap_eV": 0.79, "gap_is_direct": false, "least_direct_gap_eV": 0.93, "density_g_per_cm3": 5.62, "volume_Å3_per_atom": 36.31, "magnetic_order_without_4f_moments": "antiferromagnetic", "kind_of_order_is_decided_in_this_method": true, "net_moment_without_4f_moments_μB_per_formula_unit": 0.0, "band_gap_with_spin_orbit_eV": 0.7, "dimensions_of_bonding": 3, "is_polar": false, "nearest_neighbours_Å": {"Pu–Te": 3.15, "Sm–Te": 3.15, "K–Te": 3.49}, "neighbours": {"K1": "6 Te at 3.49 Å [KTe₆ octahedron, angles 81 to 99°]", "K2": "6 Te (4 at 3.50 and 2 at 3.51 Å) [KTe₆ octahedron, angles 81 to 99°]", "Sm": "6 Te at 3.15 Å [SmTe₆ octahedron]", "Pu": "6 Te (4 at 3.15 and 2 at 3.17 Å) [PuTe₆ octahedron]", "Te1": "2 Sm at 3.15 Å, 1 Pu at 3.17 Å and 3 K (1 at 3.49 and 2 at 3.50 Å)", "Te2": "1 Sm at 3.15 Å, 2 Pu at 3.15 Å and 3 K (2 at 3.49 and 1 at 3.51 Å)"}, "lowest_mixture_of_other_formulas": [{"formula": "KPuTe2", "space_group": "R-3m", "share_of_atoms": 0.5, "formation_energy_eV_per_atom": -1.457, "structure_is_from": "Alexandria"}, {"formula": "KSmTe2", "space_group": "R-3m", "share_of_atoms": 0.5, "formation_energy_eV_per_atom": -1.673, "structure_is_from": "the Materials Project"}], "energy_above_that_mixture_meV_per_atom": -2}, "notes_on_the_results": {"notes": ["Through its 6 Te, Sm shares edges with 2 Sm and 4 Pu. Through its 6 Te, Pu shares edges with 4 Sm and 2 Pu. That count leaves out K.", "In VASP's r²SCAN, the gap with spin–orbit coupling is 0.70 eV, against 0.79 eV without it."]}, "run_times": {"relaxation_and_ground_state": ["The learned potential PET-OMat, first guess at the structure, which DFT may not use (8 atoms): 10 s on 4 vCPUs (AMD EPYC).", "Our DFT code, r²SCAN+rVV10 single point, 3 runs (8 atoms, spin-polarised): from 89 s (32 k-points) to 2.9 min (72 k-points, light settings) on 4 vCPUs (Intel Xeon), summing to 7.1 min.", "Our DFT code, r²SCAN+rVV10 single point, 10 runs (spin-polarised): from 27 s (8 atoms, 80 k-points, light settings) to 76 s (16 atoms, 40 k-points, light settings) on 16 vCPUs (Intel Xeon), summing to 7.9 min.", "Our DFT code, r²SCAN+rVV10 relaxation, 5 runs (spin-polarised): from 79 s (8 atoms, 140 k-points, 2 steps) to 7.4 min (16 atoms, 48 k-points, 6 steps) on 16 vCPUs (Intel Xeon), summing to 18 min.", "Our DFT code, r²SCAN+rVV10 single point with band energies, 2 runs (16 atoms, 64 k-points, spin-polarised): 4.0 min (bands at 29 k-points) and 5.5 min (bands at 88 k-points) on 16 vCPUs (Intel Xeon)."]}}